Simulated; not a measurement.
{"formula": "LaRuAl4Ge2", "space_group": "P4/mmm", "property": "Mössbauer parameters", "of": {"nucleus": "99Ru"}, "method": {"name": "r²SCAN", "program": "dft", "known_error": "In our tests its isomer shifts missed 11 measured ones by 0.06 mm/s on average, of a range of 1.9."}, "notes": ["The parameters are for atoms at rest. Velocities are for the γ ray of 89.4 keV. The coupling is eQVzz, for the excited level's tabulated quadrupole moment Q of +231 mb (Stone, IAEA, INDC(NDS)-0833, 2021).", "The isomer shift is against Ru metal, from the density at the nucleus by a straight line that is fitted to the measured shifts of 11 sites. Four of those are complex ions, which we calculated in salts of our own choice. We haven't compared this nucleus's calculated couplings with measured ones."], "caution": "Some of these results are doubtful; see the notes after them.", "structure": {"cell": {"a": 4.232, "c": 8.409}, "sites": [["La", "1a", 0, 0, 0], ["Ru", "1b", 0, 0, 0.5], ["Al", "4i", 0, 0.5, 0.3409], ["Ge", "2h", 0.5, 0.5, 0.1467]], "relaxed_in": "r²SCAN", "starting_structure": "a calculated one, made by putting other elements into a structure from the Materials Project or the Crystallography Open Database and relaxing it with the learned potential PET-OMat"}, "values": {"sites": {"Ru": {"isomer_shift_mm_per_s": -0.1, "quadrupole_coupling_mm_per_s": -0.09, "Vzz_1e21_V_per_m2": -1.13, "asymmetry": 0, "Vzz_axis": "along c"}}}, "ground_state": {"method": "r²SCAN", "program": "dft", "energy_above_hull_meV_per_atom": 32, "magnetic_order": "none"}, "notes_on_the_results": {"notes": ["At Ru, a coarser mesh of k-points changes the quadrupole coupling by 0.01 mm/s.", "By Löwdin's projections, Ru's d orbitals hold 7.84 electrons, and dxy + dx²−y² − (dxz + dyz)/2 − dz² is +0.05, with z along the axis of Vzz. These counts move charge from anions to cations, so they compare only between sites with like neighbours, and to about 0.03 electron. A positive imbalance makes Vzz more positive, but uneven p orbitals, which aren't counted, often outweigh it."]}, "run_times": {"this_property": ["r²SCAN single point with electric field gradients (8 atoms, 2,700 k-points): 11 s on 16 vCPUs (Intel Xeon).", "r²SCAN single point with electric field gradients (8 atoms, 1,210 k-points): 17 s on 4 vCPUs (AMD EPYC).", "r²SCAN single point (8 atoms, 576 k-points): 15 s on 4 vCPUs (AMD EPYC).", "Together these used 5.1 vCPU-minutes."]}}